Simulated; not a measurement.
{"formula": "KTl2Cl4", "space_group": "C2/m", "property": "relaxed structure and formation energy", "method": {"name": "r²SCAN+rVV10", "program": "our DFT code"}, "notes": ["A learned potential took the relaxation's first steps, and DFT finished it. No distortion of lower symmetry was looked for, except any that an order of spins or orbitals brings, so the crystal may be unstable against one.", "The values with spin–orbit coupling rest on a further run, with no atom moved. All the others leave it out. In our tests on six compounds, our DFT code and VASP differed by 0.01 eV per atom on average in the coupling's effect on the formation energy.", "The hull is built from a list of measured and predicted phases of these elements, in the same method. Most of those were relaxed by a learned potential and then loosely by DFT, which in a few left the potential's cell as it was.", "Without spin–orbit coupling, which lowers free atoms of Tl, Pb, Bi and Po, the cohesive energy is too high.", "A label such as Tl1 counts that element's sites, in the structure's order.", "The formation energy is relative to bcc K, hcp Tl and Cl₂ molecules.", "Our list of phases has no other structure of this formula, so none was compared.", "The gap of a halide in r²SCAN+rVV10 is typically 25 to 35% too narrow, by our tests."], "structure": {"cell": {"a": 12.322, "b": 9.885, "c": 9.467, "beta": 129.09}, "sites": [["K", "4i", 0.3649, 0, 0.5786], ["Tl", "2a", 0, 0, 0], ["Tl", "2c", 0, 0, 0.5], ["Tl", "4e", 0.25, 0.25, 0], ["Cl", "4i", 0.2602, 0, 0.7945], ["Cl", "4i", 0.3192, 0, 0.2341], ["Cl", "8j", 0.0631, 0.1769, 0.3531]], "relaxed_in": "r²SCAN+rVV10", "before_relaxation": {"source": "a calculated one from the Alexandria database", "space_group": "C2/m", "cell": {"a": 12.783, "b": 10.184, "c": 9.63, "beta": 129.04}, "sites": [["K", "4i", 0.3705, 0, 0.5806], ["Tl", "2a", 0, 0, 0], ["Tl", "2c", 0, 0, 0.5], ["Tl", "4e", 0.25, 0.25, 0], ["Cl", "4i", 0.2558, 0, 0.785], ["Cl", "4i", 0.3127, 0, 0.2265], ["Cl", "8j", 0.0556, 0.1749, 0.3467]]}}, "values": {"formation_energy_eV_per_atom": -1.413, "energy_above_hull_meV_per_atom": 67, "cohesive_energy_eV_per_atom": 2.97, "band_gap_eV": 1.73, "gap_is_direct": false, "least_direct_gap_eV": 1.88, "density_g_per_cm3": 4.38, "volume_Å3_per_atom": 31.96, "magnetic_order": "none", "formation_energy_with_spin_orbit_eV_per_atom": -1.368, "band_gap_with_spin_orbit_eV": 1.74, "least_direct_gap_with_spin_orbit_eV": 1.89, "dimensions_of_bonding": 3, "is_polar": false, "nearest_neighbours_Å": {"Tl–Cl": 2.6, "K–Cl": 2.94}, "neighbours": {"K": "7 Cl at 2.94 to 3.38 Å [distorted KCl₇ pentagonal bipyramid]", "Tl1": "6 Cl (2 at 3.06 and 4 at 3.40 Å)", "Tl2": "6 Cl (2 at 2.60 and 4 at 2.64 Å) [TlCl₆ octahedron, angles 83 to 97°]", "Tl3": "6 Cl (2 at 3.06, 2 at 3.20 and 2 at 3.21 Å)", "Cl1": "3 Tl (1 at 2.60 and 2 at 3.20 Å) and 1 K at 3.03 Å", "Cl2": "2 K at 2.94 and 3.10 Å and 3 Tl at 3.06 Å", "Cl3": "3 Tl (1 at 2.64, 1 at 3.21 and 1 at 3.40 Å) and 2 K at 3.27 and 3.38 Å"}, "shortest_distances_of_other_pairs_Å": {"Tl–Tl": 3.95}, "lowest_mixture_of_other_formulas": [{"formula": "K3TlCl6", "space_group": "P2_1/c", "share_of_atoms": 0.476, "formation_energy_eV_per_atom": -1.805, "structure_is_by_analogy": true}, {"formula": "TlCl", "space_group": "Pm-3m", "share_of_atoms": 0.286, "formation_energy_eV_per_atom": -1.214, "structure_is_from": "the Materials Project"}, {"formula": "Tl2Cl3", "space_group": "Pnma", "share_of_atoms": 0.238, "formation_energy_eV_per_atom": -1.147, "structure_is_from": "the Materials Project"}], "energy_above_that_mixture_meV_per_atom": 67}, "notes_on_the_results": {"notes": ["Through its 6 Cl, each Tl shares edges with 6 Tl. That count leaves out K.", "The relaxed crystal is itself among the listed phases, one from Alexandria.", "No moments survive from a start with parallel spins.", "The band gap is indirect, from the zone-boundary point k = (0, 0, 0.5) to Γ. The least direct gap lies at a point near k = (0.19, 0, −0.4). Here k is in the reciprocal axes of the conventional cell."], "on_the_method": {"known_error": "On compounds with a large volume per atom in our tests, it missed measured formation enthalpies by 0.06 eV per atom and volumes by 1.7% on average. Its competing phases and elements may have used any of our builds. Put on one zero, their energies agreed within 0.13 meV per atom in nine of ten, but about one magnetic run in fifty ended in another state."}}, "run_times": {"relaxation_and_ground_state": ["The learned potential PET-MAD, first guess at the structure, which DFT may not use (14 atoms): 13 s on 4 vCPUs (AMD EPYC).", "Our DFT code, r²SCAN+rVV10 single point, 2 runs (14 atoms): 17 s (16 k-points) and 34 s (24 k-points, spin-polarised) on 4 vCPUs (Intel Xeon).", "Our DFT code, r²SCAN+rVV10 relaxation, 2 runs (14 atoms): 16 s (24 k-points, 9 steps) and 19 s (100 k-points, 2 steps) on 16 vCPUs (Intel Xeon).", "Our DFT code, r²SCAN+rVV10 single point with band energies, 2 runs (14 atoms, 24 k-points): 15 s (bands at 80 k-points) and 15 s (bands at 38 k-points) on 16 vCPUs (Intel Xeon).", "Our DFT code, r²SCAN+rVV10+SOC single point with band energies (14 atoms, 16 k-points, bands at 13 k-points): 13 s on 16 vCPUs (Intel Xeon).", "Together these used 25 vCPU-minutes."]}}